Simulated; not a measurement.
{"material": "amorphous Ti₃₀Zr₂₈Si₂₆Nb₁₆ oxide", "family": "amorphous high-κ oxides", "design": {"base": "Zr", "second": "Ti", "second_percent": 30, "third": "Nb", "third_percent": 16, "fourth": "Si", "fourth_percent": 26, "nitrogen": 0}, "nominal_atomic_percent": {"Nb": 5.19, "O": 67.53, "Si": 8.44, "Ti": 9.74, "Zr": 9.09}, "method": "The learned potential PET-MAD-S 1.6 cooled 6 melts of about 100 atoms (starting temperature 3900 to 4300 K) at 87 to 95 K/ps, with its pressure corrected to DFT's, to 45% of their starting temperature, and then to 300 K in a few ps. r²SCAN+rVV10 then relaxed each glass's atoms and volume at 0 K. Springs kept the hot anions from pairing. So fast a quench leaves more disorder than a real glass has, and the composition may really crystallise or unmix. VASP then calculated the cells in r²SCAN+rVV10 at one k-point, without spin. A cell counts as relaxed if no force is over 0.15 eV/Å. A learned potential proposes how the ions follow a strain or a field, and directions in which it slides are pinned. That can leave one cell's modulus a fifth too high. The moduli are Voigt's averages, an upper bound. Neighbours are counted within 1.32 times the cation's usual distance to its three nearest anions, and their means are over the cations. The mean bond length averages each kind of bond's median. The formation energy is from the elements' crystals and molecules, whose runs had their own cutoff and k-meshes, with no correction. The electrons' responses are plain r²SCAN's. The spectrum is of independent electrons on a finer mesh, with the empty bands raised by HSE06's shift. Tauc's line is fitted where α is 30,000 to 200,000 per cm, and no gap is given where it ends well below the cells' lowest transitions. The index is at 633 nm, from ε∞ in a finite field, with that spectrum's dispersion.", "check_against_measurements": {"summary": "Against measurements on dense films and bulk glasses of oxides and oxynitrides, this method's mean error, and its root-mean-square error in a change, were: density 1% low and 5% (45 cases); Young's modulus 18% low and 21% (29 cases); index 1% high and 3% (34 cases); dielectric constant κ 3% low and 37% (76 cases); Tauc gap 13% low and 23% (31 cases, and 1 with no value). Over amorphous materials of all sorts, they were 1% high and 2% for 50 bond lengths, and 1% high and 13% for 53 coordination numbers. No formation energy or thermal conductivity was compared.", "properties": {"density": {"bar": "met", "least_change_taken_as_resolved": "12%"}, "Young's modulus": {"bar": "missed, with an error in a change of 21% (23% among films), against a bar of 11% and 64% for predicting no change", "least_change_taken_as_resolved": "26%"}, "refractive index": {"bar": "missed, with an error in a change of 4.1% among films, against a bar of 3.5% and 19% for predicting no change", "least_change_taken_as_resolved": "7%"}, "dielectric constant κ": {"bar": "missed, with an error in a change of 37% (45% among films), against a bar of 15% and 90% for predicting no change", "least_change_taken_as_resolved": "57%"}, "Tauc gap": {"bar": "missed, with an error in a change of 23%, against a bar of 9% and 39% for predicting no change", "least_change_taken_as_resolved": "26%"}, "mean bond length": {"bar": "missed, with an error in a change of 2.7% among films, against a bar of 2% and 22% for predicting no change", "least_change_taken_as_resolved": "4%"}, "mean coordination number": {"bar": "missed, with an error in a change of 13% (15% among films), against a bar of 10% and 69% for predicting no change", "least_change_taken_as_resolved": "17%"}}}, "density_g_per_cm3": {"mean": 3.924, "standard_error": 0.059, "cells": 6}, "youngs_modulus_gpa": {"mean": 88.607, "standard_error": 7.926, "cells": 6}, "refractive_index": {"mean": 2.04, "standard_error": 0.018, "cells": 4}, "static_dielectric_constant": {"mean": 16.629, "standard_error": 0.785, "cells": 4}, "tauc_gap_ev": {"mean": 4.411, "standard_error": 0.059, "cells": 4}, "mean_coordination": {"mean": 5.304, "standard_error": 0.064, "cells": 6}, "mean_bond_length_angstrom": {"mean": 1.935, "standard_error": 0.007, "cells": 6}, "formation_energy_ev_per_atom": {"mean": -3.195, "standard_error": 0.006, "cells": 6}, "reuss_lower_bound_on_youngs_modulus_gpa": 76.058, "neighbours": {"Nb": {"O": {"number": 5.594, "median_distance_angstrom": 1.95}}, "O": {"Nb": {"number": 0.443, "median_distance_angstrom": 1.95}, "Si": {"number": 0.5, "median_distance_angstrom": 1.626}, "Ti": {"number": 0.75, "median_distance_angstrom": 1.91}, "Zr": {"number": 0.854, "median_distance_angstrom": 2.13}}, "Si": {"O": {"number": 4.04, "median_distance_angstrom": 1.626}}, "Ti": {"O": {"number": 5.224, "median_distance_angstrom": 1.91}}, "Zr": {"O": {"number": 6.389, "median_distance_angstrom": 2.13}}}, "spectrum": {"note": "Near and below the gap it includes the defect states that so fast a quench leaves.", "photon_energy_ev": [3.4, 3.9, 4.4, 4.9, 5.4, 5.9, 6.4, 6.9, 7.4], "epsilon_2": [0.0, 0.0, 0.029, 0.558, 2.097, 3.753, 4.171, 4.221, 4.163]}, "notes_on_the_results": {"remarks": ["HSE06's highest filled and lowest empty levels at Γ, which may be a defect's, lie 4.47, 4.22, 4.18, 4.47 eV apart in the cells. It puts the six levels on each side of the gap 1.20 eV further apart, on average, than r²SCAN does.", "Tauc's line is fitted to the cells' mean r²SCAN spectrum of independent electrons, raised by that much, where α is 30,000 to 200,000 cm⁻¹. α first reaches 10,000 cm⁻¹ at 4.55 eV and 100,000 cm⁻¹ at 5.10 eV.", "The cells' own indices are 2.059, 2.079, 2.006, 2.015, and those cells' mean density is 3.942 g/cm³."]}, "run_times": ["melt and quench on the learned potential PET-MAD-S 1.6 (with VASP's single points, to correct its pressure), 6 runs (98 to 102 atoms): 8,837 to 13,035 s each on 4 vCPUs (AMD EPYC).", "r²SCAN+rVV10 relaxation in VASP, 6 runs (98 to 102 atoms): 673 to 1,395 s each on 16 vCPUs (AMD EPYC).", "r²SCAN response to a field in VASP, 4 runs (98 to 102 atoms): 2,240 to 3,496 s each on 16 vCPUs (AMD EPYC).", "r²SCAN+rVV10 force constants in VASP, 4 runs (98 to 102 atoms): 668 to 1,092 s each on 16 vCPUs (AMD EPYC, Intel Xeon).", "r²SCAN+rVV10 elastic constants in VASP, 6 runs (98 to 102 atoms): 707 to 1,842 s each on 16 vCPUs (AMD EPYC).", "HSE06 levels in VASP, 4 runs (98 to 102 atoms): 132 to 309 s each on 16 vCPUs (AMD EPYC).", "r²SCAN optical spectrum in VASP, 4 runs (98 to 102 atoms): 646 to 1,004 s each on 16 vCPUs (AMD EPYC).", "r²SCAN response to a field in VASP (again, by damped steps, as the Born charges had missed their sum rule) (98 atoms): 5,929 s on 16 vCPUs (AMD EPYC)."]}